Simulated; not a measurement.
{"formula": "KCrSnSe4", "space_group": "Pm", "property": "Mössbauer parameters", "of": {"nucleus": "119Sn"}, "method": {"name": "r²SCAN+rVV10", "program": "dft", "known_error": "In our tests its isomer shifts missed 27 measured ones by 0.12 mm/s on average, and its splittings were typically a quarter off, and too large for tin(II)."}, "notes": ["The parameters are for atoms at rest. Velocities are for the γ ray of 23.87 keV. The splitting has the sign of eQVzz, for the excited level's tabulated quadrupole moment Q of −132 mb (Stone, IAEA, INDC(NDS)-0833, 2021).", "The hyperfine field rests on the calculated magnetic order, leaves out its orbital and dipolar parts, and isn't given as a value. At Sb in Pd₂MnSb it was 15% too large (Phys. Rev. C 13, OSTI 7362589).", "The isomer shift is against CaSnO₃ or SnO₂, from the density at the nucleus by a straight line that is fitted to the measured shifts of 27 sites. How well it ranks similar crystals hasn't been tested.", "Spin–orbit coupling is left out, which can move the gradients at and beside Sn. In our tests it moved some heavy elements' by next to nothing, and Bi's in Bi₂Se₃ by over half.", "The gradients are those of the magnetic state, whose order, uneven filling of the orbitals or slight distortion can give a site a gradient or an asymmetry that the structure's symmetry forbids.", "The remaining notes are on the crystal's structure and ground state.", "Without a U, the gap in r²SCAN+rVV10 of a compound with moments on an open d shell can be several times too narrow.", "r²SCAN+rVV10 can choose the wrong magnetic order, or give one to a crystal that really has none."], "values": {"sites": {"Sn": {"isomer_shift_mm_per_s": 1.43, "quadrupole_splitting_mm_per_s": 0.1, "Vzz_1e21_V_per_m2": -1.16, "asymmetry": 0.05, "Vzz_axis": "towards a neighbouring Se", "contact_hyperfine_field_T": null}}}, "structure": {"cell": {"a": 6.489, "b": 3.82, "c": 8.127, "beta": 106.55}, "sites": [["K", "1a", 0, 0, 0], ["Cr", "1a", 0.1403, 0, 0.5073], ["Sn", "1b", 0.6423, 0.5, 0.5049], ["Se", "1a", 0.5284, 0, 0.6984], ["Se", "1a", 0.7535, 0, 0.3114], ["Se", "1b", 0.0559, 0.5, 0.6895], ["Se", "1b", 0.2275, 0.5, 0.3257]], "relaxed_in": "r²SCAN+rVV10", "starting_structure": "a calculated one, made by putting other elements into a structure from the Materials Project or the Crystallography Open Database and relaxing it with the learned potential PET-OMat"}, "ground_state": {"method": "r²SCAN+rVV10", "program": "dft", "energy_above_hull_meV_per_atom": 0, "magnetic_order": "antiferromagnetic"}, "notes_on_the_results": {"notes": ["At Sn the calculation gives a contact hyperfine field of size 1.1 T.", "By Löwdin's projections, Sn's valence shell holds 1.26 s and 2.06 p electrons, of which the p orbital along the axis of Vzz holds 0.69 electrons, and the two across it 0.69 each on average. These counts move charge from anions to cations, so they compare only between sites with like neighbours, and to about 0.03 electron. In our tests an imbalance of under 0.2 electron followed the gradient poorly. In a few test crystals an s electron was worth about +3.6 mm/s of shift, and a p electron −0.4."]}, "run_times": {"this_property": ["r²SCAN+rVV10 single point with electric field gradients (14 atoms, 120 k-points, spin-polarised): 43 s on 16 vCPUs (Intel Xeon).", "r²SCAN+rVV10 single point (14 atoms, 120 k-points, spin-polarised): 83 s on 16 vCPUs (Intel Xeon).", "Together these used 34 vCPU-minutes."]}}